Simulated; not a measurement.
{"formula": "Y2PdIn", "space_group": "P4/mmm", "property": "plasma frequency and Fermi velocity", "method": {"name": "r²SCAN", "program": "The DFT code and BoltzTraP2 26.3.1", "known_error": "In our tests on 28 metals, its plasma frequencies missed the measured ones by 13% in the median and were mostly too high, most of all in the magnets Fe and FeSn, at 1.7 and 2.6 times the measured."}, "notes": ["BoltzTraP2 interpolated the bands from 196 irreducible k-points. The sums over the Fermi surface are at 300 K, without spin–orbit coupling. The plasma frequency is Drude's, unscreened. All electrons are taken to have one mean free path λ, which isn't calculated. Correlations that make electrons heavier are left out."], "structure": {"cell": {"a": 3.543, "c": 7.662}, "sites": [["Y", "2g", 0, 0, 0.2228], ["Pd", "1c", 0.5, 0.5, 0], ["In", "1d", 0.5, 0.5, 0.5]], "relaxed_in": "r²SCAN", "starting_structure": "a calculated one from the Alexandria database"}, "values": {"plasma_frequency_eV": 4.5, "rms_fermi_velocity_1e5_m_per_s": 6.26, "resistivity_times_mean_free_path_1e-16_ohm_m2": 15.8, "lowest_plasma_frequency_eV": 3.96, "highest_plasma_frequency_eV": 4.75, "resistivity_times_mean_free_path_along_best_axis_1e-16_ohm_m2": 14.4, "resistivity_times_mean_free_path_along_worst_axis_1e-16_ohm_m2": 19.5}, "ground_state": {"method": "r²SCAN", "program": "dft", "energy_above_hull_meV_per_atom": 40, "magnetic_order": "none"}, "notes_on_the_results": {"notes": ["The plasma frequency is 4.75 eV in the ab plane and 3.96 along c, with a root mean square of 4.50. On their own k-mesh, these sums have 0.48 states per eV and atom at the Fermi level.", "The resistivity times λ is 14.4 × 10⁻¹⁶ Ω m² in the ab plane and 19.5 along c, with a harmonic mean of 15.8."]}, "run_times": {"this_property": ["r²SCAN single point with band energies, 3 runs (4 atoms, 486 k-points): from 8 s (bands at 84 k-points) to 17 s (bands at 320 k-points) on 4 vCPUs (AMD EPYC), summing to 39 s.", "BoltzTraP2, band interpolation and Boltzmann transport, 2 runs (4 atoms): 9 s (4 bands, 84 irreducible k-points) and 11 s (5 bands, 196 irreducible k-points) on 4 vCPUs (Intel Xeon).", "Together these used 3.9 vCPU-minutes."]}}